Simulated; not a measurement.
{"formula": "Zr2Pd2GaBi", "space_group": "I-42d", "property": "orbital make-up of the electronic states", "method": {"name": "r²SCAN, with Löwdin's projections of the states", "program": "our DFT code", "known_error": "In our tests on 61 crystals, our DFT code and VASP agreed within 0.05 eV on a centre and 1 point on a share nine times in ten, but another choice of orbitals often changes a share by 10 to 60% of itself, and typically moves a centre by 0.1 eV, or by 0.3 for an early metal's d and 0.7 for a metal's p."}, "notes": ["Our DFT code projects the states on free atoms' orbitals, made orthogonal by Löwdin's method, and our own script averages over energy, so counts and shares are approximate.", "A shell's centre is the mean energy of the middle 80% of its filled states, over all its element's atoms, and its marks are the means around their 10% and 90% points. Its count includes its share of the bonds, so a formally empty shell has one too.", "Energies are from the valence-band top, and states are counted down to −12 eV, or −17 for Zr 4d, Ga 4s, Ga 4p, Bi 6s and Bi 6p. A shell may have gaps between its marks, so its centre is a mean and needn't be a level. Weight in a distant band can pull a mark far out, and the centre too.", "The shares of the highest filled and the lowest empty state are means over any states that are degenerate with them. Those within 0.3 eV can differ, since a flatter band nearby can outweigh that state.", "The rest of the states lies in shells that aren't named, such as most elements' outer s, or in no orbital, as between the atoms. Most metals' empty p shells aren't projected on, so their neighbours' counts and shares take in part of that weight.", "These states are calculated without spin–orbit coupling, which would split Bi 6p.", "The remaining notes are on the crystal's structure and ground state.", "Without spin–orbit coupling, the gap in r²SCAN of a compound of Pb, Bi or Po can be far wider than the real one, as it is in PbTe and Bi₂Te₃."], "structure": {"cell": {"a": 6.333, "c": 12.608}, "sites": [["Zr", "8c", 0, 0, 0.2434], ["Pd", "8d", 0.2371, 0.25, 0.125], ["Ga", "4a", 0, 0, 0], ["Bi", "4b", 0, 0, 0.5]], "relaxed_in": "r²SCAN", "starting_structure": "a calculated one from the Open Quantum Materials Database"}, "values": {"filled_shells": {"Zr 4d": {"electrons_per_atom": 2.9, "centre_eV": -2.07, "lower_mark_eV": -5.2, "upper_mark_eV": -0.4}, "Pd 4d": {"electrons_per_atom": 9.1, "centre_eV": -3.9, "lower_mark_eV": -4.9, "upper_mark_eV": -2.8}, "Ga 4s": {"electrons_per_atom": 1.2, "centre_eV": -6.13, "lower_mark_eV": -7.2, "upper_mark_eV": -2.4}, "Ga 4p": {"electrons_per_atom": 2.5, "centre_eV": -1.84, "lower_mark_eV": -4.5, "upper_mark_eV": -0.4}, "Bi 6s": {"electrons_per_atom": 1.6, "centre_eV": -11.68, "lower_mark_eV": -12.0, "upper_mark_eV": -7.3}, "Bi 6p": {"electrons_per_atom": 3.6, "centre_eV": -3.22, "lower_mark_eV": -5.2, "upper_mark_eV": -1.0}}, "shares_within_0.3_eV_of_the_valence_band_top_percent": {"Zr 4d": 69, "Ga 4p": 20, "Pd 4d": 3, "Bi 6p": 3, "the rest": 6}, "shares_within_0.3_eV_of_the_conduction_band_bottom_percent": {"Zr 4d": 57, "Pd 4d": 18, "Ga 4p": 14, "Bi 6p": 6, "the rest": 4}, "shares_of_the_highest_filled_state_percent": {"Zr 4d": 89, "Ga 4p": 3, "Bi 6p": 2, "Pd 4d": 1, "the rest": 6}, "shares_of_the_lowest_empty_state_percent": {"Zr 4d": 54, "Pd 4d": 20, "Ga 4p": 16, "Bi 6p": 5, "the rest": 5}}, "ground_state": {"method": "r²SCAN", "program": "our DFT code", "energy_above_hull_meV_per_atom": 0, "magnetic_order": "none"}, "run_times": {"this_property": ["Our DFT code, r²SCAN single point with density of states (12 atoms, 5×5×5 k-mesh, 10×10×10 k-mesh for the density of states): 35 s on 16 vCPUs (AMD EPYC)."]}}